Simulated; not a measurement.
{"formula": "Cs2KSc3F12", "space_group": "R-3m", "property": "Bader charges", "method": {"name": "r²SCAN, with Bader's analysis of the density", "program": "our DFT code", "known_error": "In our tests on over 100 crystals, our DFT code's and VASP's mean charges of an element differed by 0.01 e in the median, and by about 0.3 e at most, in perchlorates, where our DFT code's match a calculation with all the electrons."}, "notes": ["A Bader charge is not an oxidation state: in a salt it's usually smaller, and in an alloy it also counts how the atoms share the space.", "Our own script averages the atoms' charges, and gives any maximum of the density on a bond between two like atoms of a non-metal or metalloid to those atoms.", "The remaining notes are on the crystal's structure and ground state.", "The gap of a halide in r²SCAN is typically 25 to 35% too narrow, by our tests."], "structure": {"cell": {"a": 7.818, "c": 18.82}, "sites": [["Cs", "6c", 0, 0, 0.3803], ["K", "3a", 0, 0, 0], ["Sc", "9d", 0.5, 0, 0.5], ["F", "18h", 0.125, 0.875, 0.1578], ["F", "18h", 0.1549, 0.8451, 0.7294]], "relaxed_in": "r²SCAN", "starting_structure": "a calculated one from the Alexandria database"}, "values": {"mean_charges_e": {"Cs": 0.94, "K": 0.91, "Sc": 2.25, "F": -0.79}, "mean_basin_volumes_Å3": {"Cs": 40.1, "K": 19.6, "Sc": 8.1, "F": 17.3}}, "ground_state": {"method": "r²SCAN", "program": "our DFT code", "energy_above_hull_meV_per_atom": 17, "magnetic_order": "none"}, "run_times": {"this_property": ["Our DFT code, r²SCAN single point with Bader charges (18 atoms, 5×5×5 k-mesh): 26 s on 4 vCPUs (Intel Xeon)."]}}